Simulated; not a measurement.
{"film": "amorphous In–Ga oxide (In:Ga = 2:1)", "defect": "one added H", "method": "Plane-wave PAW DFT in VASP 6.6.1, with the potentials In_d, Ga_d_GW, Zn, O and H, at 450 eV, in a periodic amorphous cell of about 72 metal atoms, made self-consistent at the one k-point (¼, ¼, ¼). Each run begins with a rough one in PBEsol, which in a charged cell gives a BRMIX warning, as it starts from neutral atoms. Every run is a single point at a structure that r²SCAN relaxed in our DFT code, in a cell that a learned potential had quenched. A defect's structure is a minimum from a search about one site. It needn't be the lowest there, nor its charge the stable one. The cell has one defect for about 100 O, and a uniform background cancels any charge. Its O are matched to the perfect film's by the least movement, which also names any vacant site, and a distance from the defect is from the nearest of that site and its H. r²SCAN and LAK are meta-GGAs, and HSE06 is a screened hybrid. A shift is a core electron's binding energy, as XPS sees it, less its element's mean in the perfect cell. An initial-state shift has no hole, and is that of the depth of r²SCAN's 1s level, for the metals too. A shift with the hole comes from the cost in total energy of taking an electron from one atom's O 1s, In 3d, Ga 2p or Zn 2p shell and out of the cell, while the valence electrons relax, without spin, and the atoms and the other core electrons are held. That cost less the 1s level's depth is set against its mean over eight O, or two atoms of that metal, drawn at random from the perfect cell, and the difference is added to the initial-state shift. A defect's cell is aligned with the perfect one on the levels of the half of the atoms that lie furthest from the defect. The atoms described are any hydroxyl's O, the nearest metal to any H on metal and, where electrons are trapped, the nearby metal or pair of metals whose spheres gain most s electrons in r²SCAN. Beside an H, those must also match the metals that hold the electrons in our DFT code. If that leaves no O or no metal, the most changed one is added, which is that within 4 Å whose 1s level the defect moves most, up or down. In, Ga and Zn count as bonded to O within 2.65, 2.35 and 2.5 Å, and to H within 2.45, 2.2 and 2.25, and H to O within 1.3.", "film's_making": "The film is modelled by 8 cubic, periodic and stoichiometric cells of 180 atoms, with no surface and no hydrogen of their own. A learned potential cooled each from a melt, at 10 K/ps from 1,900 to 700 K, at no pressure. r²SCAN relaxed the cells to zero pressure, though a cube keeps a shear stress of about 1 GPa, and aged them: it put a vacancy (neutral, and +2) or a proton at each O, or a hydride beside each metal atom, relaxed, undid that and relaxed again, and kept any form that was over 0.04 eV lower with no O–O or metal–metal bond. A wider search can still find lower ones. A sputtered or ALD film isn't made so, and its structure may differ.", "known_errors": "An initial-state shift can have the wrong sign beside a defect: in our first 450 or so defects, r²SCAN's hole added 0.4 to 1.0 eV at a hydroxyl, and took 0.3 to 1.0 eV from a metal with trapped electrons, 0.2 ± 0.1 from a hydride's metal and 0.1 ± 0.2 from an O beside a vacancy. Beside a charged defect that was alone, with no free carriers, the shifts would be roughly 0.2 eV higher for each positive charge and lower for each negative one, which can be 100% of them, and that isn't added. The few drawn atoms leave the zero of the shifts with a hole unsure by about 0.04 eV, or 8% of a shift of 0.5 eV. In five defects' cells, a cutoff of 600 eV or four k-points moved r²SCAN's shifts by at most 0.01 eV, or 2% of their mean size. Between gases, such shifts were within about 5% of those of PySCF with all electrons, though each metal had only two or three gases. No larger cell was tried, and no second code has repeated a film.", "lab_check": "Against hydroxyls' measured O 1s shifts in eight crystalline hydroxides and oxyhydroxides, r²SCAN's were 14% (0.16 eV) off on average, mostly too small, which passes our bar of 25%. LAK's and HSE06's were 12% off. In amorphous InGaZnO₄, ZnGa₂O₄ and ZnAl₂O₄, seven separations of O 1s from a metal's line, less the same in that metal's own oxide, were 92% (0.23 eV) off in r²SCAN, which misses that bar, though the sources themselves scatter by 0.1 to 0.3 eV. The shifts of metal–metal bonds in GaSe and InSe had the right sign and were 33% too small, but are too few for a test. No shift at a vacancy or a hydride was checked.", "series": "XPS shifts: added H atoms in amorphous In–Ga oxide (In:Ga = 2:1)", "cell": {"name": "cell 4, site 85", "atoms_with_no_defect": "In48 Ga24 O108", "side_Å": 13.19, "film's_density_g/cm³": 6.44}, "charge": "−1", "hydrogen_is": "a hydroxyl", "atoms_within_4_Å_of_the_defect_or_described_below,_by_their_numbers_in_this_cell,_xyz_in_Å": "H 180: 0.00 0.00 0.00; O 99: -0.97 -0.06 0.09; O 85: 1.82 -0.17 -1.01; Ga 50: 0.87 -1.61 -1.76; In 43: -1.38 -0.28 2.15; In 19: -1.67 0.82 -1.91; O 117: 1.55 -1.86 1.31; O 162: -0.39 -2.64 -0.74; O 165: 0.49 0.69 2.67; Ga 53: -2.07 -1.89 -0.35; O 90: -0.43 -0.60 -2.74; O 172: -0.66 2.52 -1.24; In 47: 3.23 -1.26 0.24; O 88: 1.70 3.03 0.64; O 92: -2.89 -1.51 1.35; O 108: -3.05 -0.98 -1.60; In 42: 1.41 -1.19 3.21; Ga 60: 3.03 0.81 -2.03; In 44: 2.25 1.92 2.35; O 150: -0.61 -1.92 3.22; In 31: -0.32 3.76 0.47; O 112: 2.44 -2.91 -0.97; O 124: 2.01 2.46 -2.32; O 105: 3.63 0.53 1.47; In 18: -4.28 1.25 -0.89", "about_this_form": ["In r²SCAN this form's highest filled level lies over the conduction edge or within 0.3 eV of it, so in a larger cell the band may take its electrons.", "Its H is bonded as at charge +1, and metals nearby trap the two further electrons. Except in Ga-rich films with no In, such forms nearly always lie over their site's form at +1 in HSE06, even with the Fermi level at the conduction edge."], "atoms": [{"line": "O 1s of atom 99", "is": "a hydroxyl's O", "neighbours_(and_how_many_O_each_metal_has)": "In at 2.11 Å (5 O), Ga at 2.18 Å (5 O), In at 2.29 Å (5 O); H at 0.978 Å", "from_the_defect_Å": 0.98, "in_the_perfect_film": "Ga at 1.87 Å (5 O), In at 2.05 Å (5 O), In at 2.10 Å (6 O)", "moved_from_there_Å": 0.23, "initial-state_shift_in_r²SCAN_eV": 0.83, "of_which_the_change_from_the_perfect_film_eV": 1.5, "shift_with_the_hole_eV": {"r²SCAN": 1.55, "LAK": 1.66, "HSE06": 1.54}}, {"line": "In 3d of atom 18", "is": "a metal with a share of the trapped electrons", "neighbours": "O at 2.16, 2.17, 2.20 and 2.64 Å; nearest metal In at 2.83 Å", "from_the_defect_Å": 4.54, "in_the_perfect_film": "O at 2.08, 2.11, 2.12, 2.15 and 2.46 Å; nearest metal In at 3.30 Å", "moved_from_there_Å": 0.3, "s_electrons_gained_in_r²SCAN": 0.21, "initial-state_shift_in_r²SCAN_eV": 0.15, "of_which_the_change_from_the_perfect_film_eV": -0.42, "shift_with_the_hole_eV": {"r²SCAN": -0.59, "LAK": -0.58, "HSE06": -0.62}}, {"line": "In 3d of atom 19", "is": "a metal with a share of the trapped electrons", "neighbours": "O at 2.06, 2.08, 2.29, 2.29 and 2.55 Å; nearest metal In at 2.83 Å", "from_the_defect_Å": 2.67, "in_the_perfect_film": "O at 2.06, 2.10, 2.12, 2.16, 2.23 and 2.37 Å; nearest metal Ga at 2.99 Å", "moved_from_there_Å": 2.21, "s_electrons_gained_in_r²SCAN": 0.07, "initial-state_shift_in_r²SCAN_eV": 0.17, "of_which_the_change_from_the_perfect_film_eV": 0.61, "shift_with_the_hole_eV": {"r²SCAN": -0.39, "LAK": -0.42, "HSE06": -0.44}}], "other_atoms_within_4_Å": {"columns": "the atom (and its neighbours), its distance from the defect in Å, its initial-state shift in r²SCAN, and the change in that from the perfect film, in eV", "rows": ["O 85 (InGa2, was In2Ga2) 2.09 -0.16 -0.49", "Ga 50 (5 O) 2.54 -0.41 -0.21", "In 43 (5 O) 2.57 -0.18 0.37", "O 117 (In3) 2.75 -0.58 0.08", "O 162 (InGa2) 2.77 0.03 0.07", "O 165 (In4) 2.80 -0.19 0.18", "Ga 53 (5 O) 2.82 0.00 0.12", "O 90 (In2Ga) 2.84 -0.79 -0.32", "O 172 (In2Ga) 2.89 -0.35 -0.22", "In 47 (6 O) 3.48 -0.23 -0.07", "O 88 (In2Ga, was In3Ga) 3.53 0.23 -0.28", "O 92 (In3Ga) 3.53 0.34 0.14", "O 108 (In3Ga) 3.58 -0.14 -0.71", "In 42 (5 O) 3.70 -0.25 0.18", "Ga 60 (5 O) 3.73 0.11 -0.06", "In 44 (6 O) 3.78 -0.37 -0.16", "O 150 (In2Ga) 3.80 -0.10 0.15", "In 31 (6 O) 3.81 -0.02 0.05", "O 112 (In3Ga) 3.92 -0.11 -0.18", "O 124 (InGa2, was In2Ga2) 3.93 -0.16 -0.09", "O 105 (In3Ga) 3.95 0.08 -0.05"]}, "initial-state_shifts_in_r²SCAN_of_the_cell's_107_O_other_than_a_hydroxyl's": {"mean_change_from_the_perfect_film_of_the_13_within_4_Å_eV": -0.13, "greatest_eV": {"here": 0.69, "at_the_same_sites_in_the_perfect_film": 0.6}, "number_over_+0.8_eV": {"here": 0, "at_the_same_sites_in_the_perfect_film": 0}}, "rough_addition_to_the_shifts_beside_the_defect_if_it_were_alone,_with_no_background_or_free_carriers,_as_a_point_charge_in_the_film's_calculated_static_permittivity_eV": -0.17, "mean_seconds_for_one_hole_on_16_vCPUs,_with_the_last_two_starting_from_r²SCAN's_orbitals": {"the start in PBEsol": 237, "r²SCAN": 398, "LAK": 555, "HSE06": 2372}, "run_times": ["r²SCAN ground state, with core levels and field gradients, in VASP, 2 runs (180 to 181 atoms): 871 to 1,107 s each on 16 vCPUs (AMD EPYC).", "single points with a core hole in r²SCAN, then LAK, then HSE06, in VASP, 3 runs (181 atoms): 2,698 to 4,546 s each on 16 vCPUs (AMD EPYC, Intel Xeon).", "LAK ground state, with core levels and field gradients, in VASP (181 atoms): 876 s on 16 vCPUs (Intel Xeon).", "HSE06 ground state, with core levels and field gradients, in VASP (181 atoms): 2,654 s on 16 vCPUs (AMD EPYC)."]}